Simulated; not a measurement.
{"formula": "La3NiAg", "space_group": "C2/m", "property": "electric field gradients and quadrupole couplings", "method": {"name": "r²SCAN", "program": "our DFT code", "known_error": "In our tests on 74 crystals, 83 quadrupole couplings of various elements lay typically 10% from the measured ones, and within 25% four times in five, though small ones can be far off."}, "notes": ["The gradients are for atoms at rest. Vzz is the tensor's principal value of largest size. A coupling is the size of eQVzz/h, for the isotope's tabulated quadrupole moment Q (Stone, IAEA, INDC(NDS)-0833, 2021). A site's number counts its element's sites in the structure's order.", "The gradient at Ni is less sure than the known error says. In our repeats of gradients over 0.3 × 10²¹ V/m² that passed our other checks, our DFT code's and VASP's sizes differed by over a quarter at 17 of 48 sites of Ni and 12 of 44 of Ir, against 4% of all others."], "caution": "Some of these results are doubtful; see the notes after them.", "structure": {"cell": {"a": 12.104, "b": 5.227, "c": 9.814, "beta": 116.97}, "sites": [["La", "4i", 0.1197, 0, 0.432], ["La", "4i", 0.3497, 0, 0.8335], ["La", "4i", 0.371, 0, 0.215], ["Ni", "4i", 0.3997, 0, 0.5244], ["Ag", "4i", 0.0801, 0, 0.9344]], "relaxed_in": "r²SCAN", "starting_structure": "a calculated one from the Alexandria database"}, "values": {"sites": {"La1": {"Vzz_1e21_V_per_m2": -3.62, "asymmetry": 0.34, "Vzz_axis": "at 84° to its shortest bond (to Ni)", "isotope": "139La", "quadrupole_coupling_size_MHz": 18.1, "highest_NQR_line_MHz": 3.82}, "La2": {"Vzz_1e21_V_per_m2": 5.86, "asymmetry": 0.2, "Vzz_axis": "towards a neighbouring La", "isotope": "139La", "quadrupole_coupling_size_MHz": 29.2, "highest_NQR_line_MHz": 6.23}, "La3": {"Vzz_1e21_V_per_m2": -8.79, "asymmetry": 0.8, "Vzz_axis": "at 31° to its shortest bond (to Ni)", "isotope": "139La", "quadrupole_coupling_size_MHz": 43.8, "highest_NQR_line_MHz": 8.74}, "Ni": {"Vzz_1e21_V_per_m2": 9.17, "asymmetry": 0.9, "isotope": "61Ni", "quadrupole_coupling_size_MHz": 35.9, "highest_NQR_line_MHz": 20.3}, "Ag": {"Vzz_1e21_V_per_m2": -5.16, "asymmetry": 0.86}}}, "ground_state": {"method": "r²SCAN", "program": "our DFT code", "energy_above_hull_meV_per_atom": 39, "magnetic_order": "none"}, "notes_on_the_results": {"notes": ["At Ni and Ag, a coarser mesh of k-points may change the gradient by up to a quarter, or by 0.04 × 10²¹ V/m² where it is small.", "Where the asymmetry is near 1, Vzz's sign and axis say little.", "The remaining notes are on the crystal's structure and ground state.", "The crystal's relaxation began in space group P-1 with 10 atoms in the primitive cell, and ended within 0.03 Å of the higher symmetry of space group C2/m."]}, "run_times": {"this_property": ["Our DFT code, r²SCAN single point with electric field gradients, 2 runs (10 atoms): 2.3 min (720 k-points) and 2.9 min (1,568 k-points) on 16 vCPUs (Intel Xeon)."]}}